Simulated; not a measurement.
{"formula": "Ag6Ga", "space_group": "R-3m", "property": "optical response and colour of a metal", "method": {"name": "r²SCAN", "program": "dft", "known_error": "In our tests on 21 metals, its reflectance near 633 nm missed the measured one by 4 percentage points in the median, but by 19 to 28 in copper, TiN and AuAl₂, and in an earlier test by 38 in VN."}, "notes": ["The spectrum is that of independent particles, without local fields or spin–orbit coupling. The free electrons' damping isn't calculated, but taken as 0.1 eV. The transitions between bands are smeared by 0.1 eV, and their lifetimes, which would smooth peaks and dips, are left out.", "A reflectance is a flat surface's at normal incidence, and the colour is that of its mirror reflection in daylight. They and ε are means over polarisations. The film is free-standing and has that mean ε, and the sunlight is AM1.5G. The sphere is far smaller than the wavelength, and a value for a range is a mean over photon energy.", "r²SCAN puts the filled d bands of Ag too high, so any transitions from them begin too low, in a true metal by some tenths of an eV.", "The lowest plasmon is taken as the first energy at which ε₁ rises through zero with an ε₂ under 2, or under 5 if that zero is sharp."], "structure": {"cell": {"a": 4.595, "c": 19.683}, "sites": [["Ag", "6c", 0, 0, 0.1407], ["Ag", "6c", 0, 0, 0.2875], ["Ag", "6c", 0, 0, 0.4296], ["Ga", "3a", 0, 0, 0]], "relaxed_in": "r²SCAN", "starting_structure": "a calculated one from the Alexandria database"}, "values": {"unscreened_plasma_energy_of_free_electrons_eV": 7.93, "least_unscreened_plasma_energy_over_polarisations_eV": 7.63, "polarisation_of_plasmon_and_onset": "none, as they are those of the mean ε", "lowest_plasmon_eV": null, "interband_onset_eV": null, "reflectance_percent": {"450 nm": 61, "550 nm": 79, "633 nm": 89, "650 nm": 89}, "permittivity_at_633_nm": {"ε1": -16, "ε2": 4.7}, "interband_ε2": {"0.5 eV": 77, "0.75 eV": 33, "1 eV": 16, "1.25 eV": 12, "1.5 eV": 7.4, "2 eV": 3.7, "3 eV": 5.5, "5 eV": 3.7}, "plasmonic_quality_−ε1/ε2_at_633_nm": 3.5, "colour_CIELAB": {"L*": 91, "a*": 2, "b*": 15, "C*": 15}, "sunlight_absorbed_by_an_opaque_piece_percent": 17, "daylight_through_a_10_nm_film_percent": 48, "width_of_hyperbolic_range_eV": 0.0, "absorption_of_a_small_sphere_in_water_um2_per_um3": {"400 to 700 nm": 30, "700 to 1350 nm": 1.3}, "mean_interband_ε2_from_800_to_2500_nm": 25}, "ground_state": {"method": "r²SCAN", "program": "dft", "energy_above_hull_meV_per_atom": 41, "magnetic_order": "none"}, "notes_on_the_results": {"notes": ["The free electrons' plasma energy is 7.93 eV (8.1 across c and 7.6 along c). The mean ε₁ first rises through zero at 7.44 eV, but with an ε₂ of 2.2 that is too damped to count as a plasmon. With such a loss a zero counts only if its width is under a fifth of its energy, and this one's width is 6.32 eV. The mean ε has no plasmon up to 22 eV.", "Up to 8 eV, the mean ε₂ of the transitions between bands has a local peak of 5.6 at 3.0 eV. It is already over 1 at 0.3 eV, the lowest energy that is looked at, so no onset is given.", "At 633 nm, depending on the polarisation, it reflects 90% across c and 86% along c, a contrast of 4 points.", "The absorption of a small sphere of it in water has no strong, clear peak between 0.5 and 5 eV, but rises to 104 μm² per μm³ by 5 eV. The sphere's plasmon needs ε₁ near −3.5 and a small ε₂.", "From 7.40 eV to 7.46 eV, ε₁ is negative for one polarisation and positive for another. But to count as hyperbolic it has to be larger in size than ε₂ in both, and no such range is 0.05 eV wide. Within that stretch it comes nearest at 7.43 eV, where ε is −0.03 + 2.2i across c and 0.02 + 2.2i along c."]}, "run_times": {"this_property": ["r²SCAN single point with independent-particle optics (7 atoms, 500 k-points, 102 bands, k·p interpolation between the k-points): 56 s on 4 vCPUs (AMD EPYC)."]}}